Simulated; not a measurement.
{"formula": "CdSnAs2", "space_group": "I-42d", "property": "sound speeds, the Debye temperature, and rough estimates of the thermal conductivity", "method": {"name": "Christoffel's equation for sound, starting from the crystal as relaxed in r²SCAN", "program": "dft", "run_in": "r²SCAN", "by_quantity": ["Debye temperature, longitudinal speed of sound, transverse speed of sound: r²SCAN, from the elastic constants"], "in_general": "The elastic constants, from strained cells in the ground state's own method, give the speeds and the Debye temperature. Cahill's model gives the conductivity of a glass, and Slack's formula a rough one for the crystal, with no scattering calculated and the anharmonicity guessed from Poisson's ratio. In our test on 51 measured crystals, with r²SCAN's elastic constants, Slack's was typically off by a factor of 2.6, either way. The ground state's own program gives the stresses. Our own scripts fit the elastic constants to them, and apply the published formulas."}, "structure": {"cell": {"a": 6.143, "c": 12.028}, "sites": [["Cd", "4a", 0, 0, 0], ["Sn", "4b", 0, 0, 0.5], ["As", "8d", 0.2545, 0.25, 0.125]], "relaxed_in": "r²SCAN", "starting_structure": "a calculated one from the Materials Project"}, "values": {"longitudinal_sound_speed_of_a_polycrystal_in_km/s": 4.0, "shear_sound_speed_of_a_polycrystal_in_km/s": 2.15, "Debye_mean_of_the_sound_speeds_in_km/s": 2.37, "highest_sound_speed_in_any_direction_in_km/s": 4.27, "lowest_sound_speed_in_any_direction_in_km/s": 1.69, "acoustic_impedance_of_a_polycrystal_in_MRayl": 22.3, "Debye_temperature_from_the_elastic_constants_in_K": 232, "least_lattice_thermal_conductivity_at_300_K_by_Cahill's_model_in_W/(m_K)": 0.48, "lattice_thermal_conductivity_at_300_K_by_Slack's_formula_in_W/(m_K)": null}, "notes_on_the_results": {"notes": ["Sound, from the elastic constants by the DFT code's r²SCAN: in a polycrystal 4.00 km/s lengthwise and 2.15 in shear, from a bulk modulus of 55.1 GPa, a shear modulus of 25.7 GPa and a density of 5.57 g/cm³. Its acoustic impedance is 22.3 MRayl.", "The three waves' speeds in km/s are 3.73, 2.51 and 2.47 along a; 3.68, 2.51 and 2.51 along c. Over all directions they range from 1.69 to 4.27.", "Debye temperature: 232 K, from a mean speed of 2.37 km/s, which is over the single crystal's directions and weights the slowest waves most.", "Cahill's model gives 0.48 W/(m K) at 300 K for the conductivity that its lattice would have as a glass, which is roughly the least that it could have.", "In r²SCAN it is a metal, whose electrons carry and scatter heat, so Slack's estimate is left out."]}, "run_times": {"this_calculation": ["r²SCAN relaxation in a fixed cell for the elastic constants, 4 runs (8 atoms, 11×11×11 k-mesh): from 1.7 min (6 steps) to 2.9 min (5 steps) on 16 vCPUs (AMD EPYC), summing to 8.9 min."]}}